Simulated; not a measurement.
{"formula": "Co5Ir", "space_group": "C2/m", "property": "electric field gradients and quadrupole couplings", "method": {"name": "r²SCAN", "program": "dft", "known_error": "These runs use the DFT code's usual PAW data, as the ground state did."}, "notes": ["The gradients are for atoms at rest. Vzz is the tensor's principal value of largest size. A coupling is the size of eQVzz/h, for the isotope's tabulated quadrupole moment Q (Stone, IAEA, INDC(NDS)-0833, 2021). A site's number counts its element's sites in the structure's order.", "Spin–orbit coupling is left out, which can move the gradients at and beside Ir. In our tests it moved some heavy elements' by next to nothing, and Bi's in Bi₂Se₃ by over half.", "The gradients are those of the magnetic state, whose order, uneven filling of the orbitals or slight distortion can give a site a gradient or an asymmetry that the structure's symmetry forbids. Where it makes a site's atoms differ, the largest is given. An NQR line leaves out the hyperfine field of that order, which would split it.", "The remaining notes are on the crystal's structure and ground state.", "The magnetic orders were compared without spin–orbit coupling, which is strong on Ir, and can change which is lowest.", "r²SCAN can give a metal moments that are too large, or that the real one lacks, and can choose the wrong order."], "caution": "Some of these results are doubtful; see the notes after them.", "structure": {"cell": {"a": 9.059, "b": 2.834, "c": 5.769, "beta": 108.41}, "sites": [["Co", "2a", 0, 0, 0], ["Co", "4i", 0.3236, 0, 0.6739], ["Co", "4i", 0.3316, 0, 0.1523], ["Ir", "2c", 0, 0, 0.5]], "relaxed_in": "r²SCAN", "starting_structure": "a calculated one from the Alexandria database"}, "values": {"sites": {"Co1": {"Vzz_1e21_V_per_m2": -0.89, "asymmetry": 0.91, "isotope": "59Co", "quadrupole_coupling_size_MHz": 9.07, "highest_NQR_line_MHz": 1.77}, "Co2": {"Vzz_1e21_V_per_m2": 1.28, "asymmetry": 0.42, "isotope": "59Co", "quadrupole_coupling_size_MHz": 13.0, "highest_NQR_line_MHz": 2.74}, "Co3": {"Vzz_1e21_V_per_m2": 1.26, "asymmetry": 0.66, "isotope": "59Co", "quadrupole_coupling_size_MHz": 12.8, "highest_NQR_line_MHz": 2.61}, "Ir": {"Vzz_1e21_V_per_m2": 4.25, "asymmetry": 0.83, "Vzz_axis": "along c", "isotope": "191Ir", "quadrupole_coupling_size_MHz": 83.9, "highest_NQR_line_MHz": 46.6}}}, "ground_state": {"method": "r²SCAN", "program": "dft", "energy_above_hull_meV_per_atom": null, "magnetic_order": "ferromagnetic"}, "notes_on_the_results": {"notes": ["By Löwdin's projections in the DFT code, Ir's d orbitals hold 8.13 electrons, and dxy + dx²−y² − (dxz + dyz)/2 − dz² is −0.02, with z along the axis of Vzz. These counts move charge from anions to cations, so they compare only between sites with like neighbours, and to about 0.03 electron. A positive imbalance makes Vzz more positive, but uneven p orbitals, which aren't counted, often outweigh it.", "The gradient at Ir is less sure than the known error says.", "At Co1, Co2 and Co3, a coarser mesh of k-points may change the gradient by up to a quarter, or by 0.04 × 10²¹ V/m² where it is small.", "Where the asymmetry is near 1, Vzz's sign and axis say little.", "The remaining notes are on the crystal's structure and ground state.", "The crystal's relaxation began in space group Cm with 6 atoms in the primitive cell, and ended within 0.03 Å of the higher symmetry of space group C2/m.", "We don't give the energy above the hull, which is in doubt."]}, "run_times": {"this_property": ["r²SCAN single point with electric field gradients (6 atoms, 6,075 k-points, spin-polarised): 4.8 min on 16 vCPUs (Intel Xeon).", "r²SCAN single point with electric field gradients on a coarser k-mesh as a check (6 atoms, 2,940 k-points, spin-polarised): 1.8 min on 16 vCPUs (Intel Xeon).", "r²SCAN single point (6 atoms, 1,152 k-points, spin-polarised): 33 s on 16 vCPUs (AMD EPYC).", "Together these used 1.9 vCPU-hours."]}}